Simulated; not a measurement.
{"formula": "BiZr3F15", "space_group": "P-1", "property": "refractive index and optical absorption", "method": {"name": "r²SCAN by independent particles, moved to HSE06's gap, without excitons, local fields, phonons or spin–orbit coupling", "program": "dft", "known_error": "In our tests on 54 crystals with direct gaps over 1.2 eV, it missed the refractive index measured below the gap by 3% on average, while Abbe numbers were about a quarter too high, and absorption near the edge was often only half the measured."}, "notes": ["If p, d or f levels of Bi form a band edge, spin–orbit coupling mixes them, which can brighten a weak or forbidden transition, though not one that parity forbids, and can shrink the spread between polarisations.", "The onsets share the error of HSE06's gap. In our tests on 56 compounds of Tl, Pb or Bi, HSE06 without spin–orbit coupling missed the measured gap by 0.5 eV on average, and was usually too wide.", "Coordinates of k are in the reciprocal axes of the conventional cell.", "The remaining notes are on the crystal's structure and ground state.", "Without spin–orbit coupling, the gap in r²SCAN of a compound of Pb, Bi or Po can be far wider than the real one, as it is in PbTe and Bi₂Te₃.", "With spin–orbit coupling a gap in r²SCAN is usually too narrow, so it needn't be nearer the real one than the gap without."], "caution": "Some of these results are doubtful; see the notes after them.", "values": {"refractive_index_at_long_wavelengths": 1.61, "electronic_permittivity": 2.61, "refractive_index_at_589_nm": 1.63, "refractive_index_at_589_nm_by_polarisation": {"at 40° from b": 1.62, "at 20° from a": 1.63, "at 58° from b": 1.64}, "birefringence_at_long_wavelengths": 0.021, "birefringence_at_589_nm": 0.022, "abbe_number": 58, "onset_of_direct_absorption_at_1_per_μm_eV": 7.02, "onset_above_band_gap_eV": 0.06, "onset_of_direct_absorption_at_10_per_μm_eV": 7.44, "direct_absorption_at_589_nm_per_μm": 0, "efficiency_of_an_ideal_solar_cell_0.5_μm_thick_by_direct_absorption_percent": 0.0}, "structure": {"cell": {"a": 8.157, "b": 8.174, "c": 16.361, "alpha": 100.04, "beta": 99.96, "gamma": 99.88}, "sites": [["Bi", "2i", 0.1772, 0.3238, 0.3739], ["Bi", "2i", 0.3166, 0.7506, 0.0876], ["Zr", "2i", 0.1799, 0.3233, 0.8717], ["Zr", "2i", 0.2427, 0.2503, 0.1208], ["Zr", "2i", 0.2458, 0.8258, 0.3405], ["Zr", "2i", 0.2546, 0.2523, 0.6258], ["Zr", "2i", 0.257, 0.8219, 0.8366], ["Zr", "2i", 0.3264, 0.7561, 0.5876], ["F", "2i", 0.0019, 0.7785, 0.3881], ["F", "2i", 0.0127, 0.7712, 0.8886], ["F", "2i", 0.0289, 0.746, 0.2311], ["F", "2i", 0.0281, 0.6779, 0.0752], ["F", "2i", 0.054, 0.7616, 0.7387], ["F", "2i", 0.07, 0.6943, 0.5725], ["F", "2i", 0.143, 0.0319, 0.3361], ["F", "2i", 0.1592, 0.056, 0.8446], ["F", "2i", 0.1807, 0.5699, 0.3214], ["F", "2i", 0.1944, 0.5536, 0.8226], ["F", "2i", 0.2002, 0.9984, 0.1058], ["F", "2i", 0.2282, 0.2117, 0.5001], ["F", "2i", 0.2333, 0.229, 0.9951], ["F", "2i", 0.236, 0.9972, 0.6167], ["F", "2i", 0.2492, 0.5307, 0.9724], ["F", "2i", 0.2582, 0.5528, 0.4866], ["F", "2i", 0.2686, 0.5017, 0.6368], ["F", "2i", 0.278, 0.274, 0.7527], ["F", "2i", 0.2653, 0.5028, 0.1416], ["F", "2i", 0.2793, 0.2699, 0.2466], ["F", "2i", 0.3094, 0.8527, 0.4737], ["F", "2i", 0.3205, 0.8626, 0.9646], ["F", "2i", 0.3438, 0.83, 0.2365], ["F", "2i", 0.3519, 0.8046, 0.7191], ["F", "2i", 0.4367, 0.3542, 0.9034], ["F", "2i", 0.4562, 0.0207, 0.8596], ["F", "2i", 0.459, 0.0395, 0.3829], ["F", "2i", 0.4666, 0.3522, 0.4064], ["F", "2i", 0.4911, 0.7256, 0.3647], ["F", "2i", 0.4988, 0.7245, 0.8617]], "relaxed_in": "r²SCAN", "starting_structure": "a calculated one from the Materials Project"}, "ground_state": {"method": "r²SCAN", "program": "dft", "energy_above_hull_meV_per_atom": 13, "magnetic_order": "none"}, "notes_on_the_results": {"notes": ["Every transition is moved up by 1.16 eV, which makes the least direct gap 7.00 eV, as in HSE06. The band gap in HSE06 is 6.96 eV, and without phonons nothing is absorbed between the two.", "The transition across r²SCAN's least direct gap, at the zone-boundary point k = (0.5, 0, −0.5), is weak: its Kane energy 2|p|²/m is 0.24 eV, as a mean over polarisations. The first transition at that point whose mean Kane energy is 1 eV or more lies 0.60 eV higher.", "Some polarisation reaches 1 per μm at 7.00 eV, and at 7.13 eV all of them do, a spread of 0.13 eV. The first polarisation lies at 38° from a and the last at 37° from a, 74° apart.", "Up to 14 eV, the mean ε₂, smoothed by 0.1 eV, has peaks of 0.79 at 7.6 eV, 3.1 at 8.4 eV, 3.2 at 9.6 eV and 3.2 at 11.0 eV.", "Spin–orbit coupling, which is left out, narrows the least direct gap by 0.55 eV, and may move the onsets by as much.", "The remaining notes are on the crystal's structure and ground state.", "The ground state's band edges weren't searched for again with spin–orbit coupling, so its gap with that may be too wide."]}, "run_times": {"this_property": ["HSE06 single point with band energies (76 atoms, 4 k-points, bands at 6 k-points): 1.7 min on 32 vCPUs (Intel Xeon).", "r²SCAN single point with independent-particle optics (76 atoms, 24 k-points, 12-point k-mesh for the optics, 609 bands, k·p interpolation between the k-points): 3.3 min on 16 vCPUs (AMD EPYC).", "r²SCAN single point with independent-particle optics (76 atoms, 24 k-points, 1 k-point for the optics, 213 empty bands): 97 s on 16 vCPUs (AMD EPYC).", "Together these used 2.2 vCPU-hours."]}}